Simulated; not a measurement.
{"formula": "La2AgZn3Sn4", "space_group": "P-4m2", "property": "orbital make-up of the electronic states", "method": {"name": "r²SCAN, with Löwdin's projections of the states", "program": "our DFT code", "known_error": "In our tests on 61 crystals, our DFT code and VASP agreed within 0.05 eV on a centre and 1 point on a share nine times in ten, but another choice of orbitals often changes a share by 10 to 60% of itself, and typically moves a centre by 0.1 eV, or by 0.3 for an early metal's d and 0.7 for a metal's p."}, "notes": ["Our DFT code projects the states on free atoms' orbitals, made orthogonal by Löwdin's method, and our own script averages over energy, so counts and shares are approximate.", "A shell's centre is the mean energy of the middle 80% of its filled states, over all its element's atoms, and its marks are the means around their 10% and 90% points. Its count includes its share of the bonds, so a formally empty shell has one too.", "In our tests against measurement (in arXiv:1505.05245 and arXiv:2007.11150), r²SCAN put the d states of Zn and Cd 1.6 to 3.2 eV too high.", "Energies are from the Fermi level, and states are counted down to −12 eV, or −17 for La 5d, Zn 3d, Sn 5s and Sn 5p. A shell may have gaps between its marks, so its centre is a mean and needn't be a level. Weight in a distant band can pull a mark far out, and the centre too.", "Densities of states are of both spins, and are converged to about 5%, except beside narrow peaks and in dips. Those at the Fermi level are averaged over about 0.1 eV, so beside a steep edge they take in its tail.", "The rest of the states lies in shells that aren't named, such as most elements' outer s, or in no orbital, as between the atoms. Most metals' empty p shells aren't projected on, so their neighbours' counts and shares take in part of that weight.", "The d shell of La is wide enough to take in part of the neighbours' states, so its weight in the filled states and at the Fermi level can be too high.", "The f shell of La is empty in the free atom, so its count is mixed in from other states, and its weight in the filled states and at the Fermi level depends much on the projection.", "These states are calculated without spin–orbit coupling, which would split Sn 5p."], "values": {"filled_shells": {"La 5d": {"electrons_per_atom": 2.2, "centre_eV": -2.73, "lower_mark_eV": -7.5, "upper_mark_eV": -0.7}, "La 4f": {"electrons_per_atom": 0.2, "centre_eV": -1.39, "lower_mark_eV": -4.6, "upper_mark_eV": -0.2}, "Ag 4d": {"electrons_per_atom": 9.8, "centre_eV": -5.58, "lower_mark_eV": -6.1, "upper_mark_eV": -4.5}, "Zn 3d": {"electrons_per_atom": 9.9, "centre_eV": -8.17, "lower_mark_eV": -8.5, "upper_mark_eV": -7.8}, "Sn 5s": {"electrons_per_atom": 1.5, "centre_eV": -7.91, "lower_mark_eV": -10.1, "upper_mark_eV": -3.1}, "Sn 5p": {"electrons_per_atom": 3.3, "centre_eV": -3.2, "lower_mark_eV": -6.9, "upper_mark_eV": -1.0}}, "states_at_the_fermi_level_per_eV_per_atom": 0.25, "mean_states_per_eV_per_atom_in_ranges_from_the_fermi_level": {"−1.5 to 0 eV": 0.31, "−0.3 to 0 eV": 0.22, "0 to 0.3 eV": 0.27, "0 to 1.5 eV": 1.85}, "shares_at_the_fermi_level_percent": {"Sn 5p": 35, "La 5d": 26, "La 4f": 12, "Sn 5s": 6, "Ag 4d": 1, "Zn 3d": 1, "the rest": 18}, "states_at_the_fermi_level_per_eV_per_atom_of_its_element": {"La 5d": 0.34, "La 4f": 0.16, "Ag 4d": 0.035, "Zn 3d": 0.007, "Sn 5s": 0.035, "Sn 5p": 0.22}}, "structure": {"cell": {"a": 4.664, "c": 10.951}, "sites": [["La", "2g", 0, 0.5, 0.2487], ["Ag", "1a", 0, 0, 0], ["Zn", "1b", 0.5, 0.5, 0], ["Zn", "2g", 0, 0.5, 0.6304], ["Sn", "1c", 0.5, 0.5, 0.5], ["Sn", "1d", 0, 0, 0.5], ["Sn", "2g", 0, 0.5, 0.8639]], "relaxed_in": "r²SCAN", "starting_structure": "a calculated one from the Alexandria database"}, "ground_state": {"method": "r²SCAN", "program": "our DFT code", "energy_above_hull_meV_per_atom": 38, "magnetic_order": "none"}, "notes_on_the_results": {"notes": ["Within 1.5 eV of the Fermi level the density of states, per eV and atom and averaged over about 0.1 eV, is highest (7.02) at +1.40 eV. Within 1.5 eV of the Fermi level it is lowest (0.21) at −0.20 eV."]}, "run_times": {"this_property": ["Our DFT code, r²SCAN single point with density of states (10 atoms, 256 k-points, 1,176-point k-mesh for the density of states): 40 s on 16 vCPUs (Intel Xeon)."]}}